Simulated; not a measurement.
{"series": "H that leaves one passivated site, to end in a nearby bond (at H110, a dangling bond on Ga, backed by three As) in a stack of Al₂O₃ on In₀.₅Ga₀.₅As(110), by the charge", "what_changes": "the charge", "about": "These values are gathered from the members' own records, and the series may have further members that aren't given here. A pair of members is compared in the methods that have both. The methods disagree on it if two put it in opposite orders, each by more than any stated margin, and it's otherwise too close to tell if one is within that margin. Signs are counted likewise. A percentage is null where the mean size is within the margin. Agreement between methods doesn't show that they're right.", "quantities": [{"quantity": "the reverse barrier, in eV", "methods_and_checks": [{"for": ["no added charge"], "about": "Plane-wave PAW DFT, with waves that fade out about a cutoff of 510 eV and end at 561, the one k-point (¼, ¼, ¼) and 0.01 eV of Gaussian smearing. A learned potential proposed each route, and r²SCAN and HSE06 each relaxed its ends and its elastic band, unless a member's note says otherwise. The other hybrids are single points on HSE06's path, and the other functionals on r²SCAN's. Each member has its own lowest route, so the partner atoms can differ, as well as what the series changes. A route has a start and an end. Each is this route's own local minimum, with the reactants or the products side by side, and their lowest form can lie well under it. Against 10 measured activation energies of H₂'s reaction with dangling bonds and of the H's loss, with zero-point terms, HSE06 was 0.35 eV off on average (16% of their size). That missed our marks, but beat predicting no change between like cases. The others' mean misses were: HISS 0.36 eV (17%), r²SCAN 0.39 eV (18%). At the Si and Ge of a channel, its barriers counted from H₂ in the gas were on average 0.33 eV too low (21%), and its energies to free an H atom 0.48 eV too high (18%). Some of the measured barriers count from H₂ dissolved in the oxide, which could move that first error by 0.1 eV (6%) either way. Those are all in Si, SiGe, SiC or SiO₂, and no other material's, passivant's or step's energy was checked. On Al₂O₃ on In₀.₅Ga₀.₅As(110): Its faces' As was allowed to bond to the film's metal but not to O, which sets a large dipole. Six As and two Ga atoms there are threefold. In HSE06 the film's bands, and probably its defects' levels with them, lie 1.5 eV lower against the channel than on a cation-terminated (001) face, and the barrier for electrons is 1.2 eV in place of 2.8. Measured barriers are nearer the latter."}, {"for": ["+1"], "about": "Plane-wave PAW DFT, with waves that fade out about a cutoff of 510 eV and end at 561, the one k-point (¼, ¼, ¼) and 0.01 eV of Gaussian smearing. A learned potential proposed each route, and r²SCAN and HSE06 each relaxed its ends and its elastic band, unless a member's note says otherwise. The other hybrids are single points on HSE06's path, and the other functionals on r²SCAN's. Each member has its own lowest route, so the partner atoms can differ, as well as what the series changes. A route has a start and an end. Each is this route's own local minimum, with the reactants or the products side by side, and their lowest form can lie well under it. Against 10 measured activation energies of H₂'s reaction with dangling bonds and of the H's loss, with zero-point terms, HSE06 was 0.35 eV off on average (16% of their size). That missed our marks, but beat predicting no change between like cases. The others' mean misses were: HISS 0.36 eV (17%), r²SCAN 0.39 eV (18%). At the Si and Ge of a channel, its barriers counted from H₂ in the gas were on average 0.33 eV too low (21%), and its energies to free an H atom 0.48 eV too high (18%). Some of the measured barriers count from H₂ dissolved in the oxide, which could move that first error by 0.1 eV (6%) either way. Those are all in Si, SiGe, SiC or SiO₂, and no other material's, passivant's or step's energy was checked. For Al₂O₃ on In₀.₅Ga₀.₅As(110), the HSE06 barrier for holes from In₀.₅Ga₀.₅As into amorphous Al₂O₃, as a mean over its interfaces, is 1.04 eV (39%) over one laboratory's measurement. For Al₂O₃ on In₀.₅Ga₀.₅As(110), the HSE06 barrier for electrons from the valence edge of In₀.₅Ga₀.₅As into amorphous Al₂O₃, as a mean over its interfaces, is 1.63 eV (48%) under the median of 2 laboratories' measurements. On Al₂O₃ on In₀.₅Ga₀.₅As(110): Its faces' As was allowed to bond to the film's metal but not to O, which sets a large dipole. Six As and two Ga atoms there are threefold. In HSE06 the film's bands, and probably its defects' levels with them, lie 1.5 eV lower against the channel than on a cation-terminated (001) face, and the barrier for electrons is 1.2 eV in place of 2.8. Measured barriers are nearer the latter."}], "members": [{"member": "no added charge", "note": "It breaks Ga100–As102 and Ga100–H263. It forms As102–H263. In HSE06 and r²SCAN H263 ends on As102 alone, and not midway in a bond. In HSE06 and r²SCAN the program warned that an end may lie above its minimum, which would make the barrier from it too low. In r²SCAN the path dips at least 0.08 eV under its end on that side of the top, so the barrier from that dip is higher.", "HSE06": 0.48, "HISS": 0.48, "r²SCAN": 0.32, "RPBE": 0.4}, {"member": "+1", "note": "It breaks Ga100–H263 and Al204–H263. It forms As102–H263. In HSE06 and r²SCAN H263 ends on As102 alone, and not midway in a bond.", "HSE06": 0.29, "HISS": 0.27, "r²SCAN": 0.21}], "agreement": {"margin": 0.05, "all methods": {"on_each_member's_sign": {"agree": 2, "disagree": 0}, "on_each_pair's_order": {"agree": 1, "disagree": 0}}, "HISS against HSE06": {"on_each_member's_sign": {"agree": 2, "disagree": 0}, "on_each_pair's_order": {"agree": 1, "disagree": 0}, "mean_difference": -0.01, "mean_absolute_difference_as_percent_of_the_mean_size": 2.6, "mean_absolute_difference_in_changes_between_members_as_percent_of_their_mean_size": 10.5}, "r²SCAN against HSE06": {"on_each_member's_sign": {"agree": 2, "disagree": 0}, "on_each_pair's_order": {"agree": 1, "disagree": 0}, "mean_difference": -0.12, "mean_absolute_difference_as_percent_of_the_mean_size": 31.2, "mean_absolute_difference_in_changes_between_members_as_percent_of_their_mean_size": 42.1}}}, {"quantity": "the top's height over the separated reactants, with the site neutral, any molecule in the gas and any carrier at the band edge of In₀.₅Ga₀.₅As, in eV", "methods_and_checks": [{"for": ["no added charge"], "about": "Plane-wave PAW DFT, with waves that fade out about a cutoff of 510 eV and end at 561, the one k-point (¼, ¼, ¼) and 0.01 eV of Gaussian smearing. A learned potential proposed each route, and r²SCAN and HSE06 each relaxed its ends and its elastic band, unless a member's note says otherwise. The other hybrids are single points on HSE06's path, and the other functionals on r²SCAN's. Each member has its own lowest route, so the partner atoms can differ, as well as what the series changes. A route has a start and an end. Each is this route's own local minimum, with the reactants or the products side by side, and their lowest form can lie well under it. Against 10 measured activation energies of H₂'s reaction with dangling bonds and of the H's loss, with zero-point terms, HSE06 was 0.35 eV off on average (16% of their size). That missed our marks, but beat predicting no change between like cases. The others' mean misses were: HISS 0.36 eV (17%), r²SCAN 0.39 eV (18%). At the Si and Ge of a channel, its barriers counted from H₂ in the gas were on average 0.33 eV too low (21%), and its energies to free an H atom 0.48 eV too high (18%). Some of the measured barriers count from H₂ dissolved in the oxide, which could move that first error by 0.1 eV (6%) either way. Those are all in Si, SiGe, SiC or SiO₂, and no other material's, passivant's or step's energy was checked. On Al₂O₃ on In₀.₅Ga₀.₅As(110): Its faces' As was allowed to bond to the film's metal but not to O, which sets a large dipole. Six As and two Ga atoms there are threefold. In HSE06 the film's bands, and probably its defects' levels with them, lie 1.5 eV lower against the channel than on a cation-terminated (001) face, and the barrier for electrons is 1.2 eV in place of 2.8. Measured barriers are nearer the latter."}, {"for": ["+1"], "about": "Plane-wave PAW DFT, with waves that fade out about a cutoff of 510 eV and end at 561, the one k-point (¼, ¼, ¼) and 0.01 eV of Gaussian smearing. A learned potential proposed each route, and r²SCAN and HSE06 each relaxed its ends and its elastic band, unless a member's note says otherwise. The other hybrids are single points on HSE06's path, and the other functionals on r²SCAN's. Each member has its own lowest route, so the partner atoms can differ, as well as what the series changes. A route has a start and an end. Each is this route's own local minimum, with the reactants or the products side by side, and their lowest form can lie well under it. Against 10 measured activation energies of H₂'s reaction with dangling bonds and of the H's loss, with zero-point terms, HSE06 was 0.35 eV off on average (16% of their size). That missed our marks, but beat predicting no change between like cases. The others' mean misses were: HISS 0.36 eV (17%), r²SCAN 0.39 eV (18%). At the Si and Ge of a channel, its barriers counted from H₂ in the gas were on average 0.33 eV too low (21%), and its energies to free an H atom 0.48 eV too high (18%). Some of the measured barriers count from H₂ dissolved in the oxide, which could move that first error by 0.1 eV (6%) either way. Those are all in Si, SiGe, SiC or SiO₂, and no other material's, passivant's or step's energy was checked. For Al₂O₃ on In₀.₅Ga₀.₅As(110), the HSE06 barrier for holes from In₀.₅Ga₀.₅As into amorphous Al₂O₃, as a mean over its interfaces, is 1.04 eV (39%) over one laboratory's measurement. For Al₂O₃ on In₀.₅Ga₀.₅As(110), the HSE06 barrier for electrons from the valence edge of In₀.₅Ga₀.₅As into amorphous Al₂O₃, as a mean over its interfaces, is 1.63 eV (48%) under the median of 2 laboratories' measurements. On Al₂O₃ on In₀.₅Ga₀.₅As(110): Its faces' As was allowed to bond to the film's metal but not to O, which sets a large dipole. Six As and two Ga atoms there are threefold. In HSE06 the film's bands, and probably its defects' levels with them, lie 1.5 eV lower against the channel than on a cation-terminated (001) face, and the barrier for electrons is 1.2 eV in place of 2.8. Measured barriers are nearer the latter."}], "members": [{"member": "no added charge", "note": "It breaks Ga100–As102 and Ga100–H263. It forms As102–H263. In HSE06 and r²SCAN H263 ends on As102 alone, and not midway in a bond. In HSE06 and r²SCAN the program warned that an end may lie above its minimum, which would make the barrier from it too low. In r²SCAN the path dips at least 0.08 eV under its end on that side of the top, so the barrier from that dip is higher.", "HSE06": 1.54, "HISS": 1.71, "r²SCAN": 1.43, "RPBE": 1.3}, {"member": "+1", "note": "It breaks Ga100–H263 and Al204–H263. It forms As102–H263. In HSE06 and r²SCAN H263 ends on As102 alone, and not midway in a bond.", "HSE06": 1.1, "HISS": 1.08, "r²SCAN": 1.26}], "agreement": {"margin": 0.05, "all methods": {"on_each_member's_sign": {"agree": 2, "disagree": 0}, "on_each_pair's_order": {"agree": 1, "disagree": 0}}, "HISS against HSE06": {"on_each_member's_sign": {"agree": 2, "disagree": 0}, "on_each_pair's_order": {"agree": 1, "disagree": 0}, "mean_difference": 0.075, "mean_absolute_difference_as_percent_of_the_mean_size": 7.2, "mean_absolute_difference_in_changes_between_members_as_percent_of_their_mean_size": 43.2}, "r²SCAN against HSE06": {"on_each_member's_sign": {"agree": 2, "disagree": 0}, "on_each_pair's_order": {"agree": 1, "disagree": 0}, "mean_difference": 0.025, "mean_absolute_difference_as_percent_of_the_mean_size": 10.2, "mean_absolute_difference_in_changes_between_members_as_percent_of_their_mean_size": 61.4}}}]}